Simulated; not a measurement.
{"formula": "Sc2MgTi", "space_group": "P4/mmm", "property": "surface energy and work function", "of": {"face": "(1 0 1)", "terminations": ["Sc, with Mg at 0.70 Å beneath it as cut", "Ti, with Sc at 0.82 Å beneath it as cut"]}, "method": {"name": "r²SCAN on a slab", "program": "dft", "known_error": "In our r²SCAN tests on four faces of Fe and Ni, work functions were 0.25 to 1.0 eV too low, and Fe's mean surface energy matched measurement; other magnets' are untested."}, "notes": ["The slab was started in the crystal's magnetic order, and no other was tried at the face.", "The surface stress is rough: in our test on one face of a metal, it went from 0.8 to 1.9 N/m with the mesh and the thickness.", "The moments are sizes, for each element's outermost atoms, however deep those lie. Each is within a sphere whose radius is about 0.4 of its atom's shortest bond, so a change in that bond at the face changes the value by that alone.", "The slab's two sides differ, so its energy and stress are their means, and any pair of numbers is in the order of the terminations.", "The slab is bare and stoichiometric. A learned potential (PET-OMat) chose its cut and starting positions, from which r²SCAN relaxed it, with its middle held. A reconstruction may have been missed, and no other thickness was tried."], "caution": "The crystal's structure or ground state is in some doubt; see the notes after the results.", "values": {"mean_surface_energy_J_per_m2": 1.37, "work_function_eV": [3.41, 3.45], "mean_tensile_surface_stress_averaged_over_directions_N_per_m": 0.9, "outer_atoms_move_out_from_slab_middle_A": [{"Sc": -0.2}, {"Ti": -0.3}], "moment_within_spheres_of_topmost_atoms_μB": [{"Ti": 1.09}, {"Ti": 1.47}], "their_moment_within_spheres_in_the_crystal_μB": [{"Ti": 1.15}, {"Ti": 1.15}]}, "structure": {"cell": {"a": 3.258, "c": 8.449}, "sites": [["Sc", "2g", 0, 0, 0.2688], ["Mg", "1c", 0.5, 0.5, 0], ["Ti", "1d", 0.5, 0.5, 0.5]], "relaxed_in": "r²SCAN", "starting_structure": "a calculated one from the Alexandria database", "slab": {"atoms": 32, "thickness_A": 12.2, "surface_cell": {"a": 6.52, "b": 9.62, "gamma": 70.2}}}, "ground_state": {"method": "r²SCAN", "program": "dft", "energy_above_hull_meV_per_atom": 15, "magnetic_order": "antiferromagnetic"}, "notes_on_the_results": {"notes": ["The cut breaks 13.6 Sc–Mg (3.23 Å), 13.6 Sc–Ti (3.02 Å), 6.8 Sc–Sc (3.26 Å), 3.4 Mg–Mg (3.26 Å) and 3.4 Ti–Ti (3.26 Å) bonds per nm², for the two new faces together.", "Another cut of this face gives 1.37 J/m².", "The remaining notes are on the crystal's structure and ground state.", "Only some starts reach its moments, and DFT often gives such a metal moments that the real one lacks, so this one's may not be real."]}, "run_times": {"this_property": ["The learned potential PET-OMat, first guess at the structure, which DFT may not use (8 atoms): 8 s on 4 vCPUs (AMD EPYC).", "The learned potential PET-OMat, screening and relaxations of candidate slabs, 3 runs (at most 96 atoms): from 46 s (1 face) to 4.1 min (14 faces) on 16 vCPUs (AMD EPYC), summing to 6.2 min.", "r²SCAN relaxation in a fixed cell, 5 runs (spin-polarised, cell with vacuum): from 34 s (16 atoms, 64 k-points, 3 steps) to 9.9 min (64 atoms, 12 k-points, 6 steps) on 16 vCPUs, summing to 18 min.", "r²SCAN single point, 9 runs (spin-polarised): from 17 s (8 atoms, 1,152 k-points) to 10 min (32 atoms, 63 k-points, cell with vacuum) on 16 vCPUs, summing to 33 min.", "Together these used 15 vCPU-hours.", "These runs were for 5 cuts of its faces together."]}}